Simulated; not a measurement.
{"formula": "NaAgCu2Cl4", "space_group": "I-42m", "property": "refractive index and optical absorption", "method": {"name": "r²SCAN by independent particles, moved to HSE06's gap, without excitons, local fields, phonons or spin–orbit coupling", "program": "dft", "known_error": "In our tests on 54 crystals with direct gaps over 1.2 eV, it missed the refractive index measured below the gap by 3% on average, while Abbe numbers were about a quarter too high, and absorption near the edge was often only half the measured."}, "notes": ["The onsets share the error of HSE06's gap. In our tests on 80 compounds of Cu or Ag, HSE06 missed the measured gap by 0.35 eV on average, and was usually too narrow.", "The remaining notes are on the crystal's structure and ground state.", "r²SCAN binds monovalent Cu in halides too weakly against divalent Cu and the metal, by 0.3 to 0.5 eV for each Cu atom in our tests against measurement. So it makes the real CuCl, CuBr and CuI unstable, and halides with less Cu too stable.", "r²SCAN puts Cu's and Ag's filled d levels too high, so such a compound's gap is typically 1 to 2 eV too narrow, and can close."], "caution": "Some of these results are doubtful; see the notes after them.", "structure": {"cell": {"a": 5.567, "c": 11.91}, "sites": [["Na", "2a", 0, 0, 0], ["Ag", "2b", 0, 0, 0.5], ["Cu", "4d", 0, 0.5, 0.25], ["Cl", "8i", 0.245, 0.245, 0.355]], "relaxed_in": "r²SCAN", "starting_structure": "a calculated one from the Alexandria database"}, "values": {"refractive_index_at_long_wavelengths": 1.82, "electronic_permittivity": 3.33, "refractive_index_at_589_nm": 1.89, "birefringence_at_long_wavelengths": 0.001, "birefringence_at_589_nm": 0.0, "abbe_number": null, "onset_of_direct_absorption_at_1_per_μm_eV": 2.63, "onset_above_band_gap_eV": 0.03, "onset_of_direct_absorption_at_10_per_μm_eV": 4.65, "direct_absorption_at_589_nm_per_μm": 0, "efficiency_of_an_ideal_solar_cell_0.5_μm_thick_by_direct_absorption_percent": 9.7}, "ground_state": {"method": "r²SCAN", "program": "dft", "energy_above_hull_meV_per_atom": 76, "magnetic_order": "none"}, "notes_on_the_results": {"notes": ["Every transition is moved up by 1.44 eV, which makes the least direct gap 2.61 eV, as in HSE06. That is also its band gap.", "The transition across r²SCAN's least direct gap, at Γ, is weak: its Kane energy 2|p|²/m is 0.59 eV, as a mean over polarisations (0.88 across c and 0.00 along c). That is summed over the 2 transitions within about 0.03 eV of the lowest. The first transition at that point whose mean Kane energy is 1 eV or more lies 2.86 eV higher.", "The polarisations' onsets lie close together: their spread, from where one reaches 1 per μm to where all do, is 0.03 eV.", "Up to 10 eV, the mean ε₂, smoothed by 0.1 eV, has a peak of 1.0 at 4.8 eV.", "The index rises by 0.0936 from 656 to 486 nm, for an Abbe number of 9.5, which doesn't count, since the crystal absorbs at or near those wavelengths.", "Sunlight (AM1.5G) offers 5.0 mA/cm² above the band gap of 2.61 eV, of which a film 500 nm thick on a mirror, with no reflection at its front, absorbs 4.6. With only the radiative loss of a perfect absorber with that gap, a film's efficiency would be 9.7%. That is as uncertain as the absorption near the edge.", "The shift exceeds the gap that it corrects, so the strength of the absorption near the edge is uncertain.", "Spin–orbit coupling, which is left out, narrows the band gap by 0.07 eV, and may move the onsets by as much."]}, "run_times": {"this_property": ["HSE06 single point with band energies (8 atoms, 75 k-points, bands at 4 k-points): 27 s on 16 vCPUs (Intel Xeon).", "r²SCAN single point with independent-particle optics (8 atoms, 5×5×5 k-mesh, 82 bands, k·p interpolation between the k-points): 34 s on 4 vCPUs (Intel Xeon).", "r²SCAN single point with independent-particle optics (8 atoms, 5×5×5 k-mesh, 1 k-point for the optics, 13 empty bands): 15 s on 4 vCPUs (Intel Xeon).", "Together these used 10 vCPU-minutes."]}}